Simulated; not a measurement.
{"material": "amorphous C₆₃Si₃₂H₅ at 2.841 g/cm³", "nominal_atomic_percent": {"C": 63.0, "H": 5.0, "Si": 32.0}, "how_its_cells_were_made": "Learned potentials (NEPs) cooled 6 melts of about 104 atoms (starting temperature 4000 K) at 8.8 to 140 K/ps, at the stated density. Of several coolings of each, the amorphous one of lowest energy was annealed by the learned potential PET-MAD. The amorphous ones were 2 from NEP89 and 4 from the NEP fitted to PBEsol. VASP, in r²SCAN+rVV10 without spin, then relaxed each glass's atoms at 0 K. Springs hindered gas molecules from forming while it was hot. The density is an input. So fast a quench leaves far more dangling bonds than a real film has, and the composition may really crystallise or unmix.", "cell": "Number 4 of 6. One cell's values scatter about the glass's.", "atoms_in_the_cell": {"C": 65, "H": 4, "Si": 33}, "structure": {"method": "A learned potential's quench, last relaxed in r²SCAN+rVV10 by our DFT code.", "cubic_cell_side_angstrom": 10.001, "positions_angstrom": {"C": [[3.71, 4.04, 4.38], [3.67, 1.4, 3.3], [9.71, 8.23, 6.19], [4.55, 6.82, 4.41], [5.31, 8.95, 0.29], [0.63, 5.58, 0.36], [7.97, 7.89, 9.47], [2.53, 9.06, 5.8], [9.62, 7.46, 3.84], [1.7, 6.68, 2.34], [5.28, 8.03, 1.24], [0.64, 8.3, 0.83], [2.21, 9.68, 8.59], [3.18, 1.17, 4.69], [3.2, 2.27, 2.2], [4.46, 0.85, 5.43], [6.87, 5.56, 7.46], [6.91, 5.18, 4.07], [5.64, 0.75, 4.44], [4.01, 4.93, 7.09], [3.4, 7.26, 9.35], [4.95, 8.7, 7.86], [4.43, 7.44, 8.45], [2.14, 0.15, 4.95], [0.69, 0.42, 2.81], [5.07, 9.49, 5.01], [8.73, 1.67, 4.42], [5.57, 1.65, 1.98], [2.14, 8.1, 2.88], [0.85, 0.47, 4.35], [7.06, 0.54, 6.92], [1.74, 6.36, 5.0], [8.77, 2.56, 1.73], [9.45, 5.25, 9.42], [0.51, 6.77, 1.36], [6.26, 3.18, 5.69], [9.09, 3.74, 8.9], [8.93, 7.78, 5.19], [1.83, 4.93, 0.56], [1.41, 9.17, 1.97], [4.98, 1.08, 3.17], [1.22, 7.08, 3.73], [1.58, 3.74, 6.62], [1.47, 2.39, 9.8], [9.31, 0.73, 9.38], [8.23, 7.82, 8.11], [4.33, 1.35, 6.86], [7.96, 9.49, 1.91], [4.52, 2.57, 1.46], [2.62, 5.53, 1.76], [5.33, 9.6, 9.12], [1.06, 3.64, 3.86], [9.16, 4.67, 6.18], [5.76, 3.09, 2.37], [8.1, 4.76, 3.16], [7.76, 6.78, 7.18], [2.37, 3.78, 9.66], [7.49, 7.53, 5.74], [9.22, 8.64, 7.48], [6.73, 4.93, 0.32], [1.34, 6.61, 7.84], [5.23, 5.18, 0.03], [9.93, 1.1, 5.18], [5.72, 2.9, 8.62], [9.96, 1.39, 6.72]], "H": [[9.57, 8.42, 3.31], [2.81, 9.96, 9.47], [4.36, 6.34, 3.43], [6.32, 1.14, 1.38]], "Si": [[3.68, 8.43, 4.23], [9.57, 2.43, 0.11], [5.19, 5.83, 8.19], [7.08, 1.56, 5.33], [1.43, 7.63, 6.27], [6.27, 8.91, 6.41], [2.37, 2.91, 5.16], [5.54, 3.81, 4.07], [7.33, 4.68, 5.86], [6.43, 6.93, 4.29], [4.39, 3.52, 9.89], [0.75, 4.81, 5.28], [4.12, 6.44, 0.82], [7.22, 4.09, 8.75], [6.89, 8.13, 2.25], [9.53, 6.01, 7.61], [3.47, 9.75, 7.28], [1.69, 7.99, 9.2], [1.87, 1.16, 1.46], [8.94, 9.16, 0.39], [7.94, 6.29, 0.25], [3.52, 5.6, 5.33], [2.6, 3.98, 2.89], [7.33, 3.81, 1.73], [9.86, 3.24, 7.15], [9.29, 3.27, 3.4], [8.88, 6.4, 2.47], [5.76, 1.13, 8.12], [0.99, 1.02, 8.5], [2.34, 4.8, 7.91], [8.81, 0.86, 2.65], [8.74, 0.36, 7.65], [4.88, 3.19, 6.94]]}}, "density": {"method": "It's an input.", "g_per_cm3": 2.84}, "pressure": {"method": "The static pressure at that density, in r²SCAN+rVV10 by our DFT code.", "known_error": "It was within 1.5 GPa of VASP's in 19 films. It depends on the quench, and isn't a prediction of a deposited film's stress.", "gpa": -0.9}, "thermal_conductivity": {"method": "Calculated by the harmonic theory of Allen and Feldman, in r²SCAN+rVV10 without spin, by our plane-wave PAW DFT code. That relaxed the cell's atoms again at its volume, to 0.003 eV/Å, and found its force constants by perturbation theory, at 500 eV and the k-point (¼, ¼, ¼). They were interpolated to 4×4×4 wavevectors. The long-ranged forces of the Born charges are left out in this cell, where the filled and empty levels at that k-point, which may be a defect's, lie within 0.5 eV, and the levels there are smeared by 0.05 eV. A mode's diffusivity sums its couplings to the others by the heat flux, and we gave that sum's delta function a Gaussian's standard deviation of 2.1 meV, which is four spacings of the lower half of the modes. The modes have Bose–Einstein statistics, and the structure is frozen at every temperature. Anharmonicity, the long free paths of sound waves, any electrons' heat and a film's interfaces are left out.", "known_error": "It failed its check, and can read far too low. For 17 films of silicon nitride, silicon and carbon at room temperature, it gave a median 0.7 of the measured value, and 0.4 to 1.0 for eight in ten. It told them apart no better than one constant does. Hydrogenated silicon came out at a third of the measured value, and a bulk diamond-like carbon at under a tenth. Three carbon films read 0.8 to 1.5 at room temperature, and 0.4 to 0.9 at 100 K.", "cautions": ["Some of these results are doubtful; see the notes after them."], "at_300_k_w_per_m_k": 1.35, "along_x_y_and_z_at_300_k_w_per_m_k": [1.41, 1.33, 1.31], "by_temperature_w_per_m_k": {"100 K": 0.507, "150 K": 0.827, "200 K": 1.06, "250 K": 1.23, "300 K": 1.35, "400 K": 1.5, "500 K": 1.58, "600 K": 1.63}, "notes_on_the_results": {"cautions": ["In this cell, halving or doubling the Gaussian changes the value at 300 K by 15%.", "In this cell, halving or doubling the Gaussian changes the value at 100 K by 33%."]}}, "run_times": ["r²SCAN+rVV10 relaxation, perturbation theory and Allen–Feldman sums in our DFT code (102 atoms): 395 s on 16 vCPUs (AMD EPYC)."]}